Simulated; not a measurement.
{"material": "amorphous SiO₂/largely crystalline HfO₂ with an oxide layer of 50% Ce and 50% Yb, at 3.6×10¹⁴ cations/cm²", "family": "thinner and thicker dipole layers between amorphous silica and largely crystalline hafnia", "design": {"dopant": "Ce", "codopant": "Yb", "share": 50, "cations": 4}, "added_cations_1e14_per_cm2": {"Ce": 1.81, "Yb": 1.81}, "method": "Learned potentials made this structure. NEP89 quenched the two films, and PET-MAD relaxed them, and then, with every mass set to 25 u, melted the middle of the stack at 5000 K, held it at 3200 K for 4.5 ps, cooled it to 1400 K in 9 ps and then to 100 K, and relaxed it. r²SCAN in VASP at 420 eV (PAW, Γ point, dipole correction) then relaxed it for up to 12 steps, towards 0.12 eV/Å. Atoms tagged 0 stayed where the potentials put them, and those tagged 2 moved as one body. A threshold shift is the vacuum step of a blank, which is the same stack with a layer of HfO₂, less this stack's. The learned potential is poor for open 4f shells, so it melted Lu in place of Yb, and only the DFT relaxation tells the two apart. There Yb is trivalent, with its 4f electrons held in the core, so their levels are left out of the gap. Our DFT code has no PAW file of Eu, Gd or Yb with 4f in the core, so VASP calculated these cells. The undoped ones are our DFT code's. The blank's layer has as many cations as this one. What HSE06 adds to the blank is taken from a blank with eight. No cell was tested for whether bonds still join the silica to the hafnia.", "check_against_measurements": "At this dose the method failed its check. With La, Al and Y, mean shifts from the blank were 0.165 V off, where predicting no shift gives 0.166, though the three came out in the measured order. From the stack with no layer, which wasn't the check's zero, they were 0.05 V off. The measured values were interpolated or scaled from other doses, and the other elements and quantities are unchecked at this one. No measured shift was compared for Ce. No measured shift was compared for Yb.", "limits": "There is no silicon channel, gate metal or fixed charge, and the layer was put at the interface by hand. The potentials have no explicit long-range electrostatics. PET-MAD's energies favour large dipoles more than r²SCAN's do, so it probably exaggerates differences between layers. The slab's free faces can set its gap. The melt's height is fixed by an assumed volume for each oxide, which the added thickness mostly repeats.", "note": "This is one small glass. Its step scatters from glass to glass by 0.6 to 1.2 V, depending on the layer, so only the mean of many is a prediction. A state's shares are of its weight inside VASP's PAW spheres, and another division would give other shares.", "zero_of_the_shifts": "The blank only adds HfO₂ to HfO₂, which should shift nothing, yet its vacuum step lies 0.21 ± 0.05 V from that of the stack with no layer, for an unknown cause. So the zero of these shifts is unsure by about that much, and those from the blank were mostly more negative than the measured ones.", "threshold_shift_of_all_cells_V": {"mean": -0.228, "standard_error": 0.074, "cells": 122, "mean_from_the_stack_with_no_layer": -0.015}, "r2SCAN": {"vacuum_step_hafnia_less_silica_eV": -1.163, "slab_gap_eV": 1.576, "highest_filled_state_shares": {"O": 0.8, "Si": 0.0, "Hf": 0.05, "Yb": 0.06, "Ce": 0.1}, "lowest_empty_state_shares": {"O": 0.01, "Si": 0.0, "Hf": 0.0, "Yb": 0.0, "Ce": 0.99}, "threshold_shift_V": -0.475, "largest_force_left_eV_per_angstrom": 0.305, "dopants": {"Ce": {"effective_coordination_number": 4.37, "oxygen_bond_angstrom": 2.196, "share_of_its_oxygens_on_Si": 0.5, "share_of_its_oxygens_on_Hf": 0.5}, "Yb": {"effective_coordination_number": 4.87, "oxygen_bond_angstrom": 2.166, "share_of_its_oxygens_on_Si": 0.36, "share_of_its_oxygens_on_Hf": 0.73}}, "Si_O_Si_bridges": 43, "oxygens_on_one_Si": 10, "O_O_bonds": 0}, "HSE06_on_that_structure": {"slab_gap_eV": 3.147}, "structure_from_the_learned_potentials": {"cell_angstrom": [10.5, 10.5, 28.0], "elements": "O O Si O Si O Si O O O O Si O Si O O Si O O O O O O Si O O O O Si O O O Si Si Si O O Si O O Si O Si O O Si Si O O Si O Si Si O Si Si O O O O O O O O O O O Si O O Si Si O O Hf Hf O O O Hf Hf O O O O Hf Hf O Hf O Hf Hf O O O O O O O Hf Hf O O O O O O O O O Hf Hf O O O Hf Hf O O Hf O Hf O O O O Hf O Hf Hf O Hf Hf O O O O O Hf O Hf O O O O O Yb Ce Ce O Yb O O O O", "tags": "00001100111011010101000000110000100001011011001110101111010001100100101011122122111212212221211121221111211112211212122221222111222112221212122111111111111", "positions_angstrom": [[2.664, 7.051, 7.572], [5.564, 3.476, 8.044], [6.219, 0.589, 7.073], [2.446, 10.055, 8.983], [2.506, 3.447, 11.069], [7.429, 10.36, 10.498], [6.163, 3.412, 6.543], [1.375, 8.033, 5.539], [10.05, 7.065, 15.065], [6.821, 6.57, 10.151], [8.83, 8.489, 11.7], [8.824, 4.387, 7.361], [5.295, 6.388, 12.344], [6.154, 6.369, 13.718], [7.292, 1.156, 8.185], [0.246, 6.756, 12.148], [5.41, 6.345, 6.05], [4.247, 7.091, 9.952], [6.736, 7.254, 5.74], [9.8, 0.16, 9.424], [0.376, 8.959, 7.791], [8.032, 5.595, 8.041], [9.531, 3.603, 8.601], [0.558, 3.048, 8.623], [3.46, 4.846, 8.622], [6.916, 9.828, 6.339], [6.812, 4.875, 13.704], [8.452, 2.166, 10.568], [0.179, 8.973, 6.192], [4.008, 6.889, 5.355], [3.392, 2.081, 8.644], [5.607, 4.732, 5.726], [1.48, 5.778, 12.596], [7.649, 8.38, 6.531], [3.836, 6.4, 8.499], [9.908, 4.815, 6.22], [5.872, 1.86, 6.076], [8.605, 2.707, 12.098], [5.21, 6.528, 7.648], [0.702, 8.732, 10.425], [6.77, 3.362, 14.244], [7.77, 8.082, 8.141], [5.556, 7.198, 10.953], [9.448, 6.85, 9.814], [9.162, 8.438, 5.893], [3.307, 0.58, 8.021], [8.005, 6.794, 9.088], [1.838, 0.577, 15.1], [0.86, 4.657, 13.674], [0.934, 4.253, 6.115], [2.094, 5.011, 11.32], [4.21, 3.451, 8.907], [8.281, 0.852, 9.568], [2.493, 2.53, 12.352], [0.724, 9.75, 9.153], [7.487, 9.42, 11.816], [0.987, 2.714, 5.493], [4.074, 3.438, 10.532], [1.383, 4.032, 7.644], [1.86, 5.415, 5.482], [4.829, 0.07, 7.769], [1.278, 2.958, 10.052], [7.154, 2.36, 12.98], [2.594, 0.757, 6.566], [7.766, 3.491, 6.561], [8.122, 3.133, 15.14], [0.278, 0.039, 5.686], [2.464, 6.873, 5.952], [6.073, 8.617, 11.563], [0.528, 1.597, 7.875], [10.07, 7.728, 11.026], [1.073, 1.298, 6.345], [7.547, 7.165, 13.887], [4.532, 6.952, 18.878], [0.44, 6.928, 17.107], [2.246, 8.654, 22.224], [0.776, 8.657, 20.83], [9.9, 3.363, 19.012], [8.746, 8.665, 20.623], [2.248, 1.652, 22.223], [8.597, 8.856, 18.572], [4.526, 8.755, 16.964], [6.87, 5.426, 17.587], [1.1, 10.405, 22.644], [7.142, 0.086, 15.75], [2.247, 5.15, 22.221], [10.164, 3.403, 21.108], [1.918, 5.619, 16.696], [7.501, 5.156, 22.208], [3.545, 6.903, 22.594], [4.91, 6.904, 21.118], [8.679, 4.902, 18.408], [3.544, 10.403, 22.599], [2.53, 3.208, 15.341], [9.664, 5.242, 16.778], [7.104, 8.243, 17.235], [8.747, 1.654, 20.626], [2.139, 0.174, 18.099], [0.779, 5.153, 20.825], [4.908, 10.404, 21.12], [5.544, 6.904, 17.099], [9.955, 10.37, 19.011], [7.646, 10.101, 13.268], [1.884, 6.962, 18.811], [3.492, 8.658, 20.638], [7.435, 0.087, 18.518], [9.72, 8.734, 16.964], [1.752, 8.52, 16.808], [4.386, 5.083, 17.041], [6.022, 8.655, 20.825], [4.911, 3.403, 21.118], [2.952, 5.197, 18.524], [4.905, 1.604, 17.175], [6.024, 1.652, 20.831], [9.874, 10.1, 14.769], [10.166, 6.904, 21.107], [3.058, 8.731, 18.422], [8.797, 6.908, 22.576], [6.354, 10.402, 22.642], [7.499, 8.656, 22.21], [8.75, 5.156, 20.623], [0.754, 10.308, 16.424], [1.1, 3.404, 22.645], [8.796, 10.407, 22.586], [3.496, 1.651, 20.637], [4.577, 10.325, 19.027], [5.856, 10.3, 17.286], [8.945, 4.257, 12.3], [7.502, 1.653, 22.214], [10.162, 10.407, 21.111], [3.544, 3.4, 22.594], [3.343, 1.725, 18.564], [5.778, 3.522, 17.266], [6.024, 5.156, 20.824], [6.355, 3.408, 22.639], [1.103, 6.902, 22.639], [9.566, 6.886, 18.85], [8.795, 3.406, 22.579], [8.536, 1.044, 14.621], [3.496, 5.15, 20.637], [8.969, 1.631, 18.433], [0.778, 1.655, 20.829], [6.356, 6.906, 22.637], [5.484, 3.308, 15.192], [5.254, 6.579, 15.052], [2.621, 6.465, 13.482], [1.302, 2.193, 13.932], [9.276, 5.329, 14.258], [3.157, 4.977, 14.989], [9.69, 1.876, 13.043], [8.427, 8.617, 15.141], [7.543, 3.036, 18.074], [2.229, 3.348, 18.515], [9.724, 1.334, 16.604], [4.76, 3.425, 19.013]]}, "structure_after_r2SCAN": {"cell_angstrom": [10.5, 10.5, 28.0], "elements": "O O Si O Si O Si O O O O Si O Si O O Si O O O O O O Si O O O O Si O O O Si Si Si O O Si O O Si O Si O O Si Si O O Si O Si Si O Si Si O O O O O O O O O O O Si O O Si Si O O Hf Hf O O O Hf Hf O O O O Hf Hf O Hf O Hf Hf O O O O O O O Hf Hf O O O O O O O O O Hf Hf O O O Hf Hf O O Hf O Hf O O O O Hf O Hf Hf O Hf Hf O O O O O Hf O Hf O O O O O Yb Ce Ce O Yb O O O O", "tags": "00001100111011010101000000110000100001011011001110101111010001100100101011122122111212212221211121221111211112211212122221222111222112221212122111111111111", "positions_angstrom": [[2.664, 7.051, 7.572], [5.564, 3.476, 8.044], [6.219, 0.589, 7.073], [2.446, 10.055, 8.983], [2.459, 3.498, 11.088], [7.374, 10.285, 10.43], [6.163, 3.412, 6.543], [1.375, 8.033, 5.539], [9.677, 6.788, 14.928], [6.738, 6.541, 10.111], [8.701, 8.451, 11.689], [8.824, 4.387, 7.361], [5.034, 6.317, 12.196], [5.787, 6.053, 13.589], [7.292, 1.156, 8.185], [0.161, 6.81, 12.114], [5.41, 6.345, 6.05], [4.149, 7.152, 9.896], [6.736, 7.254, 5.74], [9.78, 0.155, 9.394], [0.376, 8.959, 7.791], [8.032, 5.595, 8.041], [9.531, 3.603, 8.601], [0.558, 3.048, 8.623], [3.46, 4.846, 8.622], [6.916, 9.828, 6.339], [6.26, 4.514, 13.46], [8.357, 2.089, 10.51], [0.179, 8.973, 6.192], [4.008, 6.889, 5.355], [3.392, 2.081, 8.644], [5.607, 4.732, 5.726], [1.263, 5.722, 12.555], [7.649, 8.38, 6.531], [3.836, 6.4, 8.499], [9.908, 4.815, 6.22], [5.872, 1.86, 6.076], [8.318, 2.509, 12.064], [5.21, 6.528, 7.648], [0.631, 8.778, 10.445], [6.327, 3.05, 14.072], [7.77, 8.082, 8.141], [5.442, 7.16, 10.884], [9.4, 6.858, 9.806], [9.162, 8.438, 5.893], [3.307, 0.58, 8.021], [7.958, 6.786, 9.085], [1.474, 0.11, 14.906], [0.507, 4.551, 13.46], [0.934, 4.253, 6.115], [1.972, 5.046, 11.259], [4.21, 3.451, 8.907], [8.248, 0.786, 9.526], [2.426, 2.708, 12.482], [0.715, 9.755, 9.146], [7.329, 9.339, 11.734], [0.987, 2.714, 5.493], [4.023, 3.443, 10.544], [1.383, 4.032, 7.644], [1.86, 5.415, 5.482], [4.829, 0.07, 7.769], [1.273, 2.909, 10.066], [6.839, 2.072, 12.822], [2.594, 0.757, 6.566], [7.766, 3.491, 6.561], [7.668, 2.888, 15.001], [0.278, 0.039, 5.686], [2.464, 6.873, 5.952], [5.919, 8.577, 11.466], [0.528, 1.597, 7.875], [9.988, 7.761, 11.011], [1.073, 1.298, 6.345], [7.222, 6.767, 13.785], [3.936, 6.562, 18.674], [-0.046, 6.576, 16.958], [1.58, 8.263, 22.008], [0.11, 8.266, 20.614], [9.286, 2.975, 18.818], [8.08, 8.274, 20.407], [1.582, 1.261, 22.007], [8.036, 8.472, 18.364], [4.012, 8.374, 16.79], [6.313, 5.056, 17.458], [0.434, 10.014, 22.428], [6.706, -0.17, 15.651], [1.581, 4.759, 22.005], [9.498, 3.012, 20.892], [1.405, 5.261, 16.49], [6.834, 4.764, 21.992], [2.879, 6.511, 22.377], [4.244, 6.513, 20.902], [8.124, 4.532, 18.208], [2.878, 10.012, 22.382], [1.72, 2.794, 15.27], [9.143, 4.919, 16.6], [6.58, 7.879, 16.998], [8.081, 1.263, 20.41], [1.576, -0.198, 17.922], [0.113, 4.761, 20.609], [4.242, 10.013, 20.904], [5.017, 6.535, 16.909], [9.34, 9.993, 18.831], [7.319, 9.909, 13.23], [1.306, 6.589, 18.618], [2.826, 8.267, 20.421], [6.849, -0.311, 18.342], [9.226, 8.399, 16.807], [1.256, 8.152, 16.617], [3.859, 4.704, 16.825], [5.356, 8.264, 20.608], [4.245, 3.012, 20.901], [2.391, 4.828, 18.29], [4.359, 1.232, 16.984], [5.358, 1.261, 20.615], [9.457, 9.805, 14.624], [9.499, 6.513, 20.89], [2.525, 8.355, 18.224], [8.131, 6.516, 22.36], [5.688, 10.011, 22.426], [6.833, 8.264, 21.993], [8.084, 4.765, 20.406], [0.302, 9.925, 16.223], [0.434, 3.013, 22.428], [8.129, 10.016, 22.37], [2.83, 1.26, 20.421], [3.997, 9.945, 18.814], [5.314, 9.938, 17.085], [8.578, 4.071, 12.273], [6.836, 1.262, 21.997], [9.496, 10.016, 20.894], [2.878, 3.008, 22.377], [2.77, 1.357, 18.349], [5.221, 3.147, 17.094], [5.358, 4.764, 20.607], [5.689, 3.016, 22.422], [0.436, 6.51, 22.423], [8.982, 6.508, 18.665], [8.129, 3.015, 22.363], [8.153, 0.795, 14.592], [2.83, 4.759, 20.421], [8.378, 1.239, 18.256], [0.112, 1.264, 20.612], [5.69, 6.515, 22.421], [5.029, 2.911, 15.012], [4.888, 6.23, 14.915], [2.404, 6.211, 13.573], [1.046, 1.672, 13.666], [8.943, 5.006, 14.214], [2.684, 4.446, 14.796], [9.384, 1.674, 13.03], [7.981, 8.334, 14.977], [6.996, 2.649, 17.802], [1.679, 2.978, 18.281], [9.255, 0.985, 16.47], [4.181, 3.035, 18.81]]}, "run_times": ["melt and quench of 2 cells with the learned potential PET-MAD, 64 runs (155 atoms): 1,972 to 4,486 s each on 4 vCPUs (AMD EPYC, Intel Xeon).", "r²SCAN relaxation in VASP, 128 runs (155 atoms): 1,279 to 12,850 s each on 16 vCPUs (AMD EPYC, Intel Xeon).", "HSE06 single point in VASP, 4 runs (155 atoms): 1,274 to 2,523 s each on 16 vCPUs (AMD EPYC, Intel Xeon)."]}